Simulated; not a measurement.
{"material": "amorphous In₃₅Sn₃₄Zn₃₁ oxide", "family": "amorphous oxide semiconductors", "design": {"base": "In", "second": "Sn", "second_percent": 34, "third": "Zn", "third_percent": 31, "fourth": null, "fourth_percent": 0}, "nominal_atomic_percent": {"In": 13.92, "O": 60.24, "Sn": 13.52, "Zn": 12.33}, "method": "One cell of this glass, which learned potentials quenched from the melt and DFT then relaxed. One cell's values scatter about the glass's. Springs kept the hot anions from pairing. So fast a quench leaves more disorder than a real glass has, and the composition may really crystallise or unmix. VASP then calculated the cells in r²SCAN+rVV10 at one k-point, without spin. A cell counts as relaxed if no force is over 0.15 eV/Å. A learned potential proposes how the ions follow a strain or a field, and directions in which it slides are pinned. That can leave one cell's modulus a fifth too high. The moduli are Voigt's averages, an upper bound. Neighbours are counted within 1.32 times the cation's usual distance to its three nearest anions, and their means are over the cations. The mean bond length averages each kind of bond's median. The formation energy is from the elements' crystals and molecules, whose runs had their own cutoff and k-meshes, with no correction. The electrons' responses are plain r²SCAN's. ε∞ is from our DFT code, by perturbation theory on a 3×3×3 mesh, with the cells as VASP had relaxed them. The ions' part of κ is VASP's, with Born charges from a finite field at one k-point. The spectrum is VASP's, of independent electrons on a 3×3×3 mesh, with the empty bands raised by HSE06's shift. Tauc's line is fitted where α is 30,000 to 200,000 per cm, and no gap is given where it ends well below the cells' lowest transitions. The index is at 633 nm, from our DFT code's ε∞, with that spectrum's dispersion.", "check_against_measurements": {"summary": "Against measurements on dense films and bulk glasses of oxides and oxynitrides, this method's mean error, and its root-mean-square error in a change, were: density 1% low and 5% (45 cases); Young's modulus 18% low and 21% (29 cases); index 1% high and 3% (34 cases); dielectric constant κ 3% low and 37% (76 cases); Tauc gap 13% low and 23% (31 cases, and 1 with no value). Over amorphous materials of all sorts, they were 1% high and 2% for 50 bond lengths, and 1% high and 13% for 53 coordination numbers. No formation energy or thermal conductivity was compared. Those cases had ε∞ from VASP's finite field at one k-point, so the index and κ with our DFT code's ε∞ haven't been compared with measurements.", "properties": {"density": {"bar": "met", "least_change_taken_as_resolved": "12%"}, "Young's modulus": {"bar": "missed, with an error in a change of 21% (23% among films), against a bar of 11% and 64% for predicting no change", "least_change_taken_as_resolved": "26%"}, "refractive index": {"bar": "missed, with an error in a change of 4.1% among films, against a bar of 3.5% and 19% for predicting no change", "least_change_taken_as_resolved": "7%"}, "dielectric constant κ": {"bar": "missed, with an error in a change of 37% (45% among films), against a bar of 15% and 90% for predicting no change", "least_change_taken_as_resolved": "57%"}, "mean bond length": {"bar": "missed, with an error in a change of 2.7% among films, against a bar of 2% and 22% for predicting no change", "least_change_taken_as_resolved": "4%"}, "mean coordination number": {"bar": "missed, with an error in a change of 13% (15% among films), against a bar of 10% and 69% for predicting no change", "least_change_taken_as_resolved": "17%"}}}, "atoms_in_the_cell": {"In": 14, "O": 62, "Sn": 14, "Zn": 13}, "density_g_per_cm3": 6.501, "youngs_modulus_gpa": 104.254, "mean_coordination": 5.341, "mean_bond_length_angstrom": 2.08, "formation_energy_ev_per_atom": -1.729, "static_dielectric_constant": 17.254, "refractive_index": 2.157, "bulk_modulus_gpa": 107.314, "shear_modulus_gpa": 38.956, "electronic_dielectric_constant": 4.383, "hse06_gap_between_levels_at_gamma_ev": 2.226, "failures": [], "structure_from_the_learned_potential": {"cubic_cell_side_angstrom": 10.947, "positions_angstrom": {"In": [[3.787, 9.897, 5.787], [8.86, 5.712, 5.49], [2.981, 5.586, 5.706], [7.909, 10.001, 10.087], [10.619, 8.22, 0.677], [7.262, 8.941, 6.627], [2.992, 8.495, 3.118], [7.84, 6.668, 8.939], [2.286, 8.807, 8.814], [6.008, 3.934, 7.521], [2.378, 6.424, 0.056], [6.034, 7.21, 4.067], [7.795, 6.38, 1.414], [7.899, 1.008, 3.771]], "O": [[4.549, 2.476, 8.058], [3.626, 7.022, 1.74], [10.362, 7.012, 4.558], [10.533, 1.266, 7.807], [9.662, 1.374, 2.569], [10.29, 4.366, 3.671], [4.157, 5.124, 7.526], [3.229, 0.697, 4.477], [1.31, 6.321, 6.713], [6.108, 0.309, 9.612], [0.927, 0.941, 0.213], [0.611, 8.965, 7.679], [4.876, 3.711, 2.528], [0.356, 1.499, 4.899], [0.562, 6.282, 1.326], [1.015, 5.692, 9.538], [4.711, 5.644, 4.421], [2.064, 7.124, 4.316], [8.339, 10.083, 7.99], [2.375, 10.24, 2.293], [10.291, 4.095, 6.3], [3.913, 7.357, 9.827], [6.925, 8.152, 10.217], [10.697, 9.903, 2.819], [7.13, 4.484, 5.857], [9.277, 6.443, 7.451], [7.655, 9.944, 3.952], [8.668, 4.398, 0.785], [5.705, 10.495, 6.89], [3.872, 1.547, 0.923], [1.82, 2.844, 9.594], [1.796, 9.584, 4.922], [7.8, 7.663, 5.084], [2.05, 2.137, 2.695], [7.381, 5.619, 3.411], [4.777, 8.906, 4.203], [4.79, 9.751, 0.927], [4.969, 2.677, 4.914], [9.123, 1.601, 10.526], [3.069, 0.414, 7.089], [10.034, 9.357, 5.645], [1.619, 8.494, 10.833], [5.957, 5.89, 0.506], [7.009, 4.773, 9.177], [3.108, 4.434, 0.692], [2.233, 3.518, 6.355], [9.275, 6.689, 10.579], [8.294, 1.272, 5.738], [9.178, 7.763, 2.144], [7.647, 2.976, 3.201], [7.453, 10.746, 1.056], [7.59, 2.465, 8.055], [6.335, 2.692, 0.105], [9.921, 3.816, 9.295], [3.434, 8.27, 7.106], [0.178, 3.486, 0.944], [9.89, 9.856, 10.652], [6.417, 7.284, 7.503], [5.77, 0.834, 2.742], [2.025, 4.617, 3.929], [6.38, 7.902, 2.124], [3.248, 10.477, 9.608]], "Sn": [[4.515, 0.475, 8.428], [2.082, 2.632, 0.71], [1.238, 0.209, 3.684], [6.202, 4.083, 4.098], [9.301, 8.76, 3.874], [10.928, 1.912, 9.595], [4.09, 1.877, 3.122], [9.443, 3.279, 2.262], [7.963, 3.155, 9.939], [5.234, 7.812, 0.401], [0.732, 3.42, 4.945], [5.757, 0.782, 0.621], [0.756, 8.063, 5.849], [10.528, 5.104, 10.802]], "Zn": [[9.993, 0.218, 1.1], [2.643, 10.381, 0.446], [3.498, 5.186, 2.686], [0.612, 6.017, 3.293], [6.23, 9.786, 2.571], [10.919, 5.459, 7.809], [2.897, 3.712, 8.269], [3.457, 2.017, 6.058], [9.306, 2.498, 6.793], [10.254, 10.376, 7.325], [5.174, 4.163, 0.587], [7.294, 0.734, 7.259], [4.617, 7.001, 8.009]]}}, "structure_relaxed_by_dft": {"cubic_cell_side_angstrom": 10.929, "positions_angstrom": {"In": [[3.768, 9.896, 5.77], [8.863, 5.685, 5.478], [2.983, 5.587, 5.701], [7.884, 9.968, 10.036], [10.594, 8.228, 0.687], [7.27, 8.954, 6.551], [2.975, 8.5, 3.085], [7.835, 6.675, 8.902], [2.299, 8.779, 8.793], [6.002, 3.93, 7.508], [2.385, 6.417, 0.05], [6.025, 7.173, 4.059], [7.775, 6.357, 1.401], [7.884, 0.991, 3.764]], "O": [[4.545, 2.478, 8.067], [3.625, 7.021, 1.728], [10.36, 6.992, 4.544], [10.513, 1.261, 7.811], [9.699, 1.36, 2.61], [10.273, 4.355, 3.662], [4.163, 5.126, 7.513], [3.217, 0.694, 4.474], [1.307, 6.307, 6.7], [6.099, 0.292, 9.609], [0.954, 0.936, 0.211], [0.618, 8.951, 7.67], [4.872, 3.701, 2.528], [0.362, 1.494, 4.923], [0.572, 6.278, 1.321], [1.036, 5.673, 9.52], [4.708, 5.62, 4.424], [2.082, 7.12, 4.301], [8.32, 10.065, 7.956], [2.364, 10.254, 2.277], [10.286, 4.087, 6.288], [3.914, 7.362, 9.8], [6.907, 8.132, 10.194], [10.658, 9.852, 2.799], [7.128, 4.469, 5.845], [9.274, 6.428, 7.428], [7.621, 9.911, 3.993], [8.659, 4.39, 0.78], [5.687, 10.484, 6.869], [3.88, 1.56, 0.936], [1.825, 2.851, 9.583], [1.771, 9.58, 4.905], [7.798, 7.614, 5.06], [2.03, 2.149, 2.707], [7.374, 5.588, 3.391], [4.771, 8.893, 4.182], [4.817, 9.744, 0.963], [4.974, 2.659, 4.916], [9.128, 1.626, 10.543], [3.047, 0.412, 7.094], [9.996, 9.336, 5.641], [1.607, 8.489, 10.817], [5.935, 5.879, 0.502], [7.001, 4.781, 9.162], [3.111, 4.438, 0.688], [2.235, 3.523, 6.349], [9.268, 6.686, 10.548], [8.273, 1.289, 5.723], [9.162, 7.723, 2.137], [7.639, 2.952, 3.168], [7.512, 10.752, 1.052], [7.584, 2.468, 8.051], [6.337, 2.668, 0.116], [9.914, 3.815, 9.275], [3.423, 8.245, 7.061], [0.188, 3.485, 0.94], [9.868, 9.843, 10.606], [6.424, 7.305, 7.46], [5.769, 0.828, 2.759], [2.031, 4.614, 3.92], [6.38, 7.886, 2.131], [3.274, 10.429, 9.609]], "Sn": [[4.508, 0.478, 8.42], [2.093, 2.635, 0.715], [1.193, 0.213, 3.662], [6.203, 4.06, 4.086], [9.274, 8.722, 3.866], [10.921, 1.91, 9.596], [4.078, 1.873, 3.123], [9.441, 3.261, 2.251], [7.951, 3.162, 9.929], [5.228, 7.811, 0.41], [0.742, 3.414, 4.932], [5.761, 0.75, 0.644], [0.756, 8.049, 5.838], [10.517, 5.105, 10.781]], "Zn": [[9.762, 0.205, 1.096], [2.486, 10.405, 0.407], [3.503, 5.184, 2.676], [0.625, 6.007, 3.277], [6.103, 9.749, 2.678], [10.907, 5.428, 7.803], [2.893, 3.73, 8.264], [3.445, 2.017, 6.059], [9.298, 2.495, 6.784], [10.243, 10.357, 7.317], [5.171, 4.143, 0.575], [7.271, 0.747, 7.244], [4.636, 7.006, 7.986]]}}, "run_times": ["r²SCAN response to a field in our DFT code, 4 runs (98 to 103 atoms): 31 to 34 s each on one H100."]}